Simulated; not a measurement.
{"formula": "Eu(IO3)2", "space_group": "C2/c", "property": "magnetic ground state among collinear orders", "method": {"name": "r²SCAN", "program": "dft", "known_error": "On compounds whose moments are Eu's in our tests, it told rightly whether a magnet has a net moment or is an antiferromagnet in 40 of 65, gave a net moment to 25 of the 51 antiferromagnets, and gave moments to all 6 that have no magnetic order. Its competing phases and elements may have used any of our builds. Put on one zero, their energies agreed within 0.13 meV per atom in nine of ten, but about one magnetic run in fifty ended in another state."}, "notes": ["The moments are spins alone, and a site's is that within a sphere whose radius is about 0.4 of its atom's shortest bond.", "The values with spin–orbit coupling rest on a further run, with no atom moved and the spins started along c. All the others leave it out.", "r²SCAN can make the volume of a compound of divalent Eu 5% too small.", "r²SCAN can choose the wrong magnetic order in a metal."], "caution": "Some of these results are doubtful; see the notes after them.", "values": {"magnetic_order": "antiferromagnetic", "kind_of_order_is_decided_in_this_method": false, "net_moment_μB_per_formula_unit": 0.0, "site_moments_μB": {"Eu": [6.68, -6.68]}, "with_spin_orbit": {"sizes_of_spin_moments_μB": {"Eu": 6.63}}, "without_it_on_the_same_k_points": {"sizes_of_spin_moments_μB": {"Eu": 6.68}}, "list_of_orders": [{"order": "the ground state's order (spins opposed in half of the Eu–Eu pairs at 4.59 Å and none at 5.04 Å)", "energy_meV_per_magnetic_atom": -2.5}, {"order": "spins opposed in half of the Eu–Eu pairs at 4.59 Å and all at 5.04 Å", "energy_meV_per_magnetic_atom": -2.4}, {"order": "spins opposed in all of the Eu–Eu pairs at 4.59 Å and none at 5.04 Å", "energy_meV_per_magnetic_atom": -2.3}, {"order": "spins opposed in none of the Eu–Eu pairs at 4.59 Å and all at 5.04 Å", "energy_meV_per_magnetic_atom": -1.5}, {"order": "parallel spins", "energy_meV_per_magnetic_atom": 0}]}, "structure": {"cell": {"a": 11.879, "b": 8.009, "c": 7.79, "beta": 126.58}, "sites": [["Eu", "4e", 0, 0.1514, 0.25], ["I", "8f", 0.1828, 0.4662, 0.7156], ["O", "8f", 0.0869, 0.342, 0.0793], ["O", "8f", 0.1363, 0.0387, 0.6358], ["O", "8f", 0.1811, 0.3856, 0.4924]], "relaxed_in": "r²SCAN", "starting_structure": "a calculated one from the Open Quantum Materials Database"}, "ground_state": {"method": "r²SCAN", "program": "dft", "energy_above_hull_meV_per_atom": 69}, "notes_on_the_results": {"notes": ["By their coarse meshes of k-points, the list's energies can be several meV off.", "Another structure of this formula, one built by analogy with a form of SrI₂O₆, in space group P-1, lies 23 meV per atom below the crystal.", "The magnetic order is undecided, since the lowest states are too close to rank with confidence. One of them has a net moment of 6.9 μB per formula unit, and the values are for another. Spins are opposed in half of the Eu–Eu pairs at 4.59 Å and in none at 5.04 Å. The spins form (1 1 −1) layers 1.1 to 4.5 Å apart, two up and two down.", "This is the lowest state found from ten collinear starts. The list's distances and energies, per Eu, are from rougher runs with fewer k-points, on the structure relaxed from parallel spins. With the full k-points, and relaxed only where that promised a gain, this state lies 1.5 meV per Eu below parallel spins. Relaxing this order promised next to no gain, so its structure is the one to which the parallel start relaxed. The list leaves out further states, from −1.5 up.", "r²SCAN puts europium's filled 4f states too high, which often closes a gap. In that functional the crystal's electrons nearly fill whole bands, so the real one may well be a semiconductor.", "Spin–orbit coupling takes the ground state's density of states at the Fermi level from 0.45 to 0.75 per eV per atom. So large a change may come from a sharp peak, and is then unreliable."]}}